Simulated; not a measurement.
{"formula": "Ge7Si25", "space_group": "P1", "property": "point defect", "of": {"defect": "Ge vacancy", "site": ["Ge", "1a", 0.9951, 0.9949, 0.2534]}, "method": {"name": "HSE06 supercell at one k-point, with the atoms held where r²SCAN left them after a search in PBEsol, and corrected for its size", "program": "VASP 6.6.1, with our DFT code for the band gap and the permittivities, and pydefect 0.10.1 for the correction", "known_error": "This sort of defect wasn't checked systematically, but donors' levels deeper than 0.1 eV were 0.3 eV from measured ones on average, and anion vacancies' 0.5 eV."}, "caution": "Some of these results are doubtful; see the notes after them.", "values": {"host_band_gap_eV": 1.06, "stable_charges": null, "transition_levels": [{"charges": "+1/0", "above_valence_band_eV": null, "below_conduction_band_eV": null}, {"charges": "0/-1", "above_valence_band_eV": 0.67, "below_conduction_band_eV": 0.4}, {"charges": "-1/-2", "above_valence_band_eV": 0.92, "below_conduction_band_eV": 0.14}]}, "structure": {"cell": {"a": 6.721, "b": 6.722, "c": 15.523, "alpha": 90, "beta": 90, "gamma": 70.53}, "sites": [["Ge", "1a", 0, 0, 0], ["Ge", "1a", 0.0003, 0.5004, 0.1248], ["Ge", "1a", 0.3725, 0.873, 0.7513], ["Ge", "1a", 0.3789, 0.8723, 0.2521], ["Ge", "1a", 0.8712, 0.3775, 0.2544], ["Ge", "1a", 0.8729, 0.3722, 0.751], ["Ge", "1a", 0.9951, 0.9949, 0.2534], ["Si", "1a", -0.0001, 0.4999, 0.3804], ["Si", "1a", -0.0005, 0.4994, 0.625], ["Si", "1a", -0.0003, 0.4998, 0.8767], ["Si", "1a", 0.3733, 0.3736, 0.3782], ["Si", "1a", 0.373, 0.3732, 0.6259], ["Si", "1a", 0.3732, 0.3735, 0.8771], ["Si", "1a", 0.3729, 0.8734, 0.5022], ["Si", "1a", 0.3786, 0.8727, 0.0012], ["Si", "1a", 0.3792, 0.3729, 0.1258], ["Si", "1a", 0.4953, 0.4953, 0.2525], ["Si", "1a", 0.4949, 0.4948, 0.7514], ["Si", "1a", 0.5003, 0.0002, 0.1249], ["Si", "1a", 0.4998, -0.0002, 0.3795], ["Si", "1a", 0.4995, -0.0004, 0.625], ["Si", "1a", 0.4999, -0.0003, 0.8775], ["Si", "1a", 0.5, 0.4998, 0.0009], ["Si", "1a", 0.4995, 0.4995, 0.5021], ["Si", "1a", 0.8705, 0.8768, 0.1257], ["Si", "1a", 0.8716, 0.3773, 0.9991], ["Si", "1a", 0.8722, 0.8719, 0.3808], ["Si", "1a", 0.8722, 0.8718, 0.8747], ["Si", "1a", 0.8733, 0.3726, 0.5026], ["Si", "1a", 0.8728, 0.8726, 0.6259], ["Si", "1a", 0.9948, 0.9947, 0.7506], ["Si", "1a", 0.9995, 0.9994, 0.503]], "relaxed_in": "r²SCAN", "starting_structure": "a calculated one from the Open Quantum Materials Database"}, "ground_state": {"method": "r²SCAN", "program": "our DFT code", "energy_above_hull_meV_per_atom": 6, "magnetic_order": "none"}, "notes_on_the_results": {"notes": ["Charges from +2 to −4 were calculated, in a supercell of 96 atoms whose images lie 11.0 Å apart. There, at one mean-value k-point, away from Γ, VASP relaxed 26 defect structures with PBEsol, and then, with r²SCAN, the best at each charge that the defect held. A relaxation stops, often at its first step in the second functional, once it is predicted to gain under 4 meV more in the first or 8 meV in the second, and that gain is counted. One that runs out of steps may have up to 50 meV left. The size correction (after Kumagai and Oba) uses a static permittivity of 12.3. Of three sites it is on the one that is lowest at a charge of 0, by 0.17 and 0.31 eV in PBEsol. Its other charges were started only there, and on another site its levels may differ. Of the seven sites that Ge has, only three were calculated.", "VASP then ran HSE06 on five of the defect's structures and on the perfect cell, with the atoms held. Those are the states that were stable in r²SCAN or might become so, and the hybrid hasn't tested any other charge. The valence-band top is the perfect cell's highest level, moved by r²SCAN's step from its k-point to the true top, and the gap of 1.1 eV is HSE06's by our DFT code.", "A carrier is widely spread in the hybrid. In so small a cell its exchange with itself and the size correction then make its level too deep, so that isn't settled.", "As the Fermi level rises through the gap, the defect's charge seems to go from +1 to 0, then −1, then −2. (+1/0) isn't settled, and came out 0.23 eV above the valence-band top and 0.83 eV below the conduction-band bottom. (0/−1) lies 0.67 eV above the valence-band top and 0.40 eV below the conduction-band bottom. (−1/−2) lies 0.92 eV above the valence-band top and 0.14 eV below the conduction-band bottom.", "Counting from the valence-band top, the study from r²SCAN's energies, in the same gap, has (0/−1) at 0.23 eV; (−1/−2) at 0.93 eV. Not all of that study's levels are settled.", "At a charge of 0, its 2 nearest Si (at first 2.39 Å away) move about 0.35 Å inwards, and its 2 nearest Ge (at first 2.43 Å away) move about 0.35 Å inwards. At a charge of −1, with one unpaired electron and 35% of the atoms' spin on one Ge, its 2 nearest Si (at first 2.39 Å away) move about 0.4 Å inwards, and its 2 nearest Ge (at first 2.43 Å away) move about 0.35 Å inwards. At a charge of +1, with one unpaired electron and 53% of the atoms' spin on one Si and one Ge, its 2 nearest Si (at first 2.39 Å away) move about 0.05 Å inwards, and its 2 nearest Ge (at first 2.43 Å away) move about 0.2 Å inwards. At a charge of −2, its 2 nearest Si (at first 2.39 Å away) move about 0.4 Å inwards, and its 2 nearest Ge (at first 2.43 Å away) move about 0.45 Å inwards.", "At a charge of +1 a carrier has a wide orbital, which in so small a cell gains up to 0.07 eV too much by exchange with itself, so it may be bound that much less.", "That near the conduction-band bottom, and at so high a charge, (−1/−2) may not lie in the gap at all, given the error of the correction for the cell's size.", "The remaining notes are on the crystal's structure and ground state.", "At its size, the gap in r²SCAN is typically 20 to 40% too narrow, by our tests, and can be under half the real one."]}, "run_times": {"this_property": ["Our DFT code, r²SCAN single point (32 atoms, 18 k-points): 12 s on 16 vCPUs (AMD EPYC).", "Our DFT code, HSE06 single point with band energies (32 atoms, 18 k-points, bands at 4 k-points): 5.1 min on 32 vCPUs (AMD EPYC).", "Our DFT code, r²SCAN single point with band energies (32 atoms, 40 k-points, bands at 4 k-points): 24 s on 16 vCPUs (AMD EPYC).", "Our DFT code, r²SCAN DFPT Γ-point phonons, permittivity and Born charges with their ground state (32 atoms, 32 k-points, 147-point k-mesh for the density and further k-points of its own for the field's response): 22 min on 16 vCPUs (AMD EPYC).", "pydefect, finite-size charge corrections, 30 runs: 2 to 3 s each on 4 vCPUs, summing to 65 s.", "Its runs, timed or not, include those on the perfect crystal, and the semilocal search for the defect's structures."]}}